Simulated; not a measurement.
{"formula": "C16H20FNO2", "space_group": "P1", "property": "orbital make-up of the electronic states", "method": {"name": "r²SCAN+rVV10, with Löwdin's projections of the states", "program": "our DFT code", "known_error": "In our tests on 61 crystals, our DFT code and VASP agreed within 0.05 eV on a centre and 1 point on a share nine times in ten, but another choice of orbitals often changes a share by 10 to 60% of itself, and typically moves a centre by 0.1 eV, or by 0.3 for an early metal's d and 0.7 for a metal's p."}, "notes": ["Our DFT code projects the states on free atoms' orbitals, made orthogonal by Löwdin's method, and our own script averages over energy, so counts and shares are approximate.", "A shell's centre is the mean energy of the middle 80% of its filled states, over all its element's atoms, and its marks are the means around their 10% and 90% points. Its count includes its share of the bonds, so a formally empty shell has one too.", "Energies are from the valence-band top, and states are counted down to −12 eV. A shell may have gaps between its marks, so its centre is a mean and needn't be a level. Weight in a distant band can pull a mark far out, and the centre too.", "The shares of the highest filled and the lowest empty state are means over any states that are degenerate with them. Those within 0.3 eV can differ, since a flatter band nearby can outweigh that state.", "The rest of the states lies in shells that aren't named, such as most elements' outer s, or in no orbital, as between the atoms.", "The remaining notes are on the crystal's structure and ground state.", "In a crystal of molecules, the gap in r²SCAN+rVV10 was typically 35 to 45% narrower than by G₀W₀ in our tests."], "caution": "Some of these results are doubtful; see the notes after them.", "values": {"filled_shells": {"C 2p": {"electrons_per_atom": 2.8, "centre_eV": -4.55, "lower_mark_eV": -8.7, "upper_mark_eV": -1.2}, "H 1s": {"electrons_per_atom": 0.7, "centre_eV": -5.07, "lower_mark_eV": -9.5, "upper_mark_eV": -2.1}, "O 2p": {"electrons_per_atom": 4.5, "centre_eV": -3.48, "lower_mark_eV": -7.6, "upper_mark_eV": -0.8}, "N 2p": {"electrons_per_atom": 3.4, "centre_eV": -4.54, "lower_mark_eV": -10.4, "upper_mark_eV": 0.0}, "F 2p": {"electrons_per_atom": 5.3, "centre_eV": -4.53, "lower_mark_eV": -7.4, "upper_mark_eV": -2.1}}, "shares_within_0.3_eV_of_the_valence_band_top_percent": {"N 2p": 47, "C 2p": 21, "O 2p": 19, "H 1s": 11, "the rest": 2}, "shares_within_0.3_eV_of_the_conduction_band_bottom_percent": {"C 2p": 87, "H 1s": 3, "F 2p": 1, "the rest": 8}, "shares_of_the_highest_filled_state_percent": {"N 2p": 46, "C 2p": 22, "O 2p": 18, "H 1s": 11, "the rest": 2}, "shares_of_the_lowest_empty_state_percent": {"C 2p": 84, "H 1s": 3, "F 2p": 2, "the rest": 10}}, "structure": {"cell": {"a": 8.692, "b": 9.303, "c": 9.453, "alpha": 65.64, "beta": 78.09, "gamma": 76.02}, "sites": [["C", "1a", 0, 0, 0], ["C", "1a", -0.0049, 0.2595, 0.3361], ["C", "1a", 0.0056, 0.1304, 0.858], ["C", "1a", 0.0764, 0.5054, 0.1304], ["C", "1a", 0.0677, 0.8232, 0.6879], ["C", "1a", 0.0967, 0.4495, 0.4019], ["C", "1a", 0.1106, 0.963, 0.1028], ["C", "1a", 0.1207, 0.2268, 0.8172], ["C", "1a", 0.1254, 0.3718, 0.6678], ["C", "1a", 0.2258, 0.0591, 0.0621], ["C", "1a", 0.2308, 0.1902, 0.9208], ["C", "1a", 0.231, 0.7371, 0.6568], ["C", "1a", 0.3523, 0.9873, 0.548], ["C", "1a", 0.3674, 0.8117, 0.6595], ["C", "1a", 0.3855, 0.7984, 0.8219], ["C", "1a", 0.4657, 0.3099, 0.1536], ["C", "1a", 0.5064, 0.7285, 0.2655], ["C", "1a", 0.4975, 0.0554, 0.5413], ["C", "1a", 0.5125, 0.5869, 0.3972], ["C", "1a", 0.5343, 0.8622, 0.8127], ["C", "1a", 0.5848, 0.1306, 0.7314], ["C", "1a", 0.6151, 0.8297, 0.232], ["C", "1a", 0.607, 0.3139, 0.0667], ["C", "1a", 0.6279, 0.5437, 0.497], ["C", "1a", 0.631, 0.3951, 0.643], ["C", "1a", 0.6976, 0.4447, 0.0269], ["C", "1a", 0.7305, 0.7868, 0.3316], ["C", "1a", 0.7374, 0.6445, 0.4629], ["C", "1a", 0.8382, 0.2954, 0.2699], ["C", "1a", 0.8553, 0.3955, 0.0944], ["C", "1a", 0.9213, 0.546, 0.061], ["C", "1a", 0.9585, 0.8702, 0.5906], ["H", "1a", 0.0467, 0.4772, 0.683], ["H", "1a", 0.0413, 0.8492, 0.7933], ["H", "1a", 0.0845, 0.1818, 0.2863], ["H", "1a", 0.1099, 0.8578, 0.2111], ["H", "1a", 0.1174, 0.6128, 0.1167], ["H", "1a", 0.1696, 0.4394, 0.0712], ["H", "1a", 0.2457, 0.3996, 0.6297], ["H", "1a", 0.2432, 0.7221, 0.5458], ["H", "1a", 0.2441, 0.0572, 0.5866], ["H", "1a", 0.3141, 0.0303, 0.1401], ["H", "1a", 0.2809, 0.8668, 0.867], ["H", "1a", 0.3209, 0.2643, 0.891], ["H", "1a", 0.3422, -0.0004, 0.4298], ["H", "1a", 0.3973, 0.6733, 0.9035], ["H", "1a", 0.4154, 0.7589, 0.1897], ["H", "1a", 0.4014, 0.2125, 0.1855], ["H", "1a", 0.4097, 0.4042, 0.1971], ["H", "1a", 0.4258, 0.5108, 0.4216], ["H", "1a", 0.477, 0.7451, 0.6184], ["H", "1a", 0.4814, 0.1835, 0.4726], ["H", "1a", 0.5473, 0.8628, 0.9245], ["H", "1a", 0.5491, 0.4175, 0.7395], ["H", "1a", 0.6025, -0.0019, 0.484], ["H", "1a", 0.6118, 0.9389, 0.1276], ["H", "1a", 0.6402, 0.7855, 0.7794], ["H", "1a", 0.6222, 0.5417, 0.0598], ["H", "1a", 0.6622, 0.221, 0.0213], ["H", "1a", 0.7501, 0.3518, 0.68], ["H", "1a", 0.7445, 0.3588, 0.3306], ["H", "1a", 0.8167, 0.864, 0.3058], ["H", "1a", 0.803, 0.1817, 0.2932], ["H", "1a", 0.8273, 0.6122, 0.5404], ["H", "1a", 0.8325, 0.6235, 0.1112], ["H", "1a", 0.8408, 0.9357, 0.6126], ["H", "1a", 0.9093, 0.9267, 0.0287], ["H", "1a", 0.9195, 0.1555, 0.7792], ["H", "1a", 0.9379, 0.3228, 0.0348], ["H", "1a", 0.9417, 0.612, 0.935], ["H", "1a", 0.9807, 0.1968, 0.4623], ["H", "1a", 0.985, 0.8449, 0.4849], ["O", "1a", 0.0733, 0.3403, 0.5503], ["O", "1a", 0.1501, 0.5709, 0.371], ["O", "1a", 0.5817, 0.2753, 0.6114], ["O", "1a", 0.6329, 0.101, 0.8551], ["N", "1a", 0.0557, 0.4063, 0.2969], ["N", "1a", 0.5281, 0.0265, 0.698], ["F", "1a", 0.2486, 0.5787, 0.7743], ["F", "1a", 0.734, 0.5118, 0.8609]], "relaxed_in": "r²SCAN+rVV10", "starting_structure": "a measured one from the Crystallography Open Database"}, "ground_state": {"method": "r²SCAN+rVV10", "program": "our DFT code", "energy_above_hull_meV_per_atom": 181, "magnetic_order": "none"}, "notes_on_the_results": {"notes": ["What a shell has below the lowest energy that is counted, as in the 2s bands of N, O and F, is left out, so its count can be short. That limit may run through a band here, so the marks and centres of N 2p may depend on it.", "The remaining notes are on the crystal's structure and ground state.", "Its volume ends 6% smaller than in the measured structure from which it began. The calculation leaves out thermal and zero-point expansion."]}, "run_times": {"this_property": ["Our DFT code, r²SCAN+rVV10 single point with density of states (80 atoms, 3×3×3 k-mesh, 7×7×7 k-mesh for the density of states): 5.4 min on 16 vCPUs (AMD EPYC)."]}}